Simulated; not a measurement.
{"formula": "RbLiPaS3", "space_group": "P2_1/m", "property": "altermagnetism and spin splitting", "method": {"name": "r²SCAN+rVV10", "program": "dft", "known_error": "Its classing of a given order agreed with a second analysis for all 137 antiferromagnets in our tests, so it is as sure as the calculated order and structure."}, "notes": ["These values belong to the calculated collinear order, which may well not be the real one, and another order would have others.", "The values leave out spin–orbit coupling.", "The remaining notes are on the crystal's structure and ground state.", "Few compounds of Pa have been made, so a missing competing phase is likelier than usual.", "A partly filled 5f shell has several states in r²SCAN, and a calculation can end in one that is up to 0.1 eV per atom above the lowest, with another gap and another ranking of the magnetic orders.", "The moments on protactinium are the spins alone, without the orbital moment, which opposes the spin and is usually as large or larger. The real moments on protactinium, and their order, may be quite different, or they may vanish.", "r²SCAN puts the filled 5f levels of protactinium too high and the empty ones too low, so the real gap may be much wider than r²SCAN's.", "With spin–orbit coupling a gap in r²SCAN+rVV10 is usually too narrow, so it needn't be nearer the real one than the gap without.", "r²SCAN+rVV10 can choose the wrong magnetic order, or give one to a crystal that really has none."], "caution": "The crystal's structure or ground state is in some doubt; see the notes after the results.", "structure": {"cell": {"a": 8.883, "b": 4.14, "c": 9.216, "beta": 106.48}, "sites": [["Rb", "2e", 0.2067, 0.25, 0.2555], ["Li", "2e", 0.078, 0.25, 0.5934], ["Pa", "2e", 0.6807, 0.25, 0.1574], ["S", "2e", 0.1277, 0.25, 0.8676], ["S", "2e", 0.5327, 0.25, 0.8446], ["S", "2e", 0.8034, 0.25, 0.4546]], "relaxed_in": "r²SCAN+rVV10", "starting_structure": "a calculated one from the Alexandria database"}, "values": {"is_altermagnet": false, "largest_spin_moment_within_a_sphere_μB": 0.89}, "ground_state": {"method": "r²SCAN+rVV10", "program": "dft", "energy_above_hull_meV_per_atom": 30, "magnetic_order": "antiferromagnetic"}, "notes_on_the_results": {"notes": ["In the calculated order, spins are opposed in all of the Pa–Pa pairs at 4.14 Å and in half at 4.21 Å. The real crystal's pattern can be another.", "It isn't an altermagnet, since a translation takes one spin's atoms to the other's, which makes the two spins' bands the same at every k-point. None of the orders that were searched is one.", "The remaining notes are on the crystal's structure and ground state.", "The crystal lies 30 meV per atom above another structure of this formula, one from OQMD in space group Cmcm."]}}